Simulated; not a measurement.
{"material": "amorphous Ge₃₀As₅Se₆₅", "family": "infrared chalcogenide glasses", "design": {"base": "Se", "second": "Ge", "second_percent": 30, "third": "As", "third_percent": 5, "fourth": null, "fourth_percent": 0}, "nominal_atomic_percent": {"As": 5.0, "Ge": 30.0, "Se": 65.0}, "method": "One cell of this glass, which learned potentials quenched from the melt and DFT then relaxed. One cell's values scatter about the glass's. The melts were cooled under a load, which was chosen to bring six trial glasses near their measured densities. So fast a quench leaves more disorder than a real glass has, and the composition may really crystallise or unmix. VASP then calculated the cells in r²SCAN+rVV10 at one k-point, without spin. A cell counts as relaxed if no force is over 0.15 eV/Å. A learned potential proposes how the ions follow a strain or a field, and directions in which it slides are pinned. That can leave one cell's modulus a fifth too high. The moduli are Voigt's averages, an upper bound. Neighbours are counted within 0.4 Å of the sum of their covalent radii but not across four-membered rings, and their means are over the atoms. The mean bond length averages each kind of bond's median. The formation energy is from the elements' crystals and molecules, whose runs had their own cutoff and k-meshes, with no correction. The electrons' responses are plain r²SCAN's. The spectrum is of independent electrons on a finer mesh, with the empty bands raised by HSE06's shift. Tauc's line is fitted where α is 100,000 to 400,000 per cm. The index is at 1550 nm, from that spectrum alone. The index leaves out the defects' absorption, below the Tauc gap or under 0.25 eV in r²SCAN. A nearly gapless cell's index can be a fifth from the others'.", "check_against_measurements": {"summary": "Against measurements on chalcogenide films and glasses, this method's mean error, and its root-mean-square error in a change, were: density 3% low and 4% (32 cases, and 1 with no value); Young's modulus 14% low and 20% (32 cases); index 7% high and 11% (18 cases); dielectric constant κ 4% high and 24% (8 cases, and 2 with no value); Tauc gap 22% low and 29% (27 cases). Over amorphous materials of all sorts, they were 1% high and 2% for 50 bond lengths, and 1% high and 13% for 53 coordination numbers. Between like materials the Tauc gap did no better than predicting no change. There were too few cases to judge dielectric constant κ. No formation energy or thermal conductivity was compared.", "properties": {"density": {"bar": "met", "least_change_taken_as_resolved": "10%"}, "Young's modulus": {"bar": "missed, with an error in a change of 20%, against a bar of 13% and 44% for predicting no change", "least_change_taken_as_resolved": "22%"}, "refractive index": {"bar": "missed, with an error in a change of 11%, against a bar of 3.5% and 22% for predicting no change", "least_change_taken_as_resolved": "13%"}, "mean bond length": {"bar": "missed, with an error in a change of 2.7% among films, against a bar of 2% and 22% for predicting no change", "least_change_taken_as_resolved": "4%"}, "mean coordination number": {"bar": "missed, with an error in a change of 13% (15% among films), against a bar of 10% and 69% for predicting no change", "least_change_taken_as_resolved": "17%"}}, "failed": {"Tauc gap, between like materials": "an error in a change of 29%, against a bar of 9% and 24% for predicting no change"}}, "atoms_in_the_cell": {"As": 6, "Ge": 30, "Se": 66}, "density_g_per_cm3": 4.211, "youngs_modulus_gpa": 18.608, "mean_coordination": 2.686, "mean_bond_length_angstrom": 2.387, "formation_energy_ev_per_atom": -0.175, "static_dielectric_constant": 10.806, "refractive_index": 2.62, "tauc_gap_ev": 1.496, "bulk_modulus_gpa": 14.871, "shear_modulus_gpa": 7.204, "electronic_dielectric_constant": 6.775, "hse06_gap_between_levels_at_gamma_ev": 0.931, "failures": [], "structure_from_the_learned_potential": {"cubic_cell_side_angstrom": 14.56, "positions_angstrom": {"As": [[2.027, 8.891, 0.426], [6.745, 3.879, 8.37], [9.965, 12.033, 6.436], [12.672, 6.862, 6.521], [2.387, 5.847, 12.598], [6.993, 12.838, 9.816]], "Ge": [[9.265, 12.925, 3.385], [3.041, 10.646, 10.781], [11.198, 3.81, 8.052], [8.127, 4.721, 13.078], [6.354, 11.191, 1.4], [0.032, 0.232, 5.61], [6.727, 4.035, 1.735], [13.643, 0.554, 12.576], [13.904, 9.107, 2.849], [12.006, 14.398, 3.139], [5.986, 6.694, 6.03], [0.604, 9.025, 8.716], [2.548, 0.521, 3.969], [10.302, 4.555, 1.279], [5.226, 12.627, 12.8], [12.568, 9.778, 11.272], [12.658, 0.534, 8.677], [10.392, 7.508, 13.32], [1.169, 3.121, 11.35], [4.865, 4.316, 11.298], [4.647, 1.891, 2.365], [2.354, 14.226, 11.201], [5.049, 8.532, 2.305], [9.056, 5.469, 5.226], [4.155, 9.383, 7.551], [1.267, 8.433, 5.365], [13.95, 9.113, 14.177], [7.625, 9.731, 7.019], [12.76, 5.575, 3.542], [9.008, 1.203, 9.062]], "Se": [[4.553, 6.592, 11.905], [9.883, 9.825, 13.49], [14.486, 6.811, 2.467], [1.628, 8.708, 10.821], [8.609, 11.072, 2.09], [1.951, 10.364, 7.137], [12.748, 1.407, 4.724], [13.74, 2.931, 12.569], [12.686, 7.548, 12.409], [1.666, 1.447, 9.767], [5.026, 9.862, 9.719], [1.304, 10.324, 2.149], [4.778, 4.186, 3.014], [11.455, 6.109, 8.483], [10.396, 6.919, 1.048], [12.298, 9.781, 1.285], [9.843, 0.409, 2.33], [2.394, 1.46, 1.788], [12.439, 14.063, 10.812], [13.376, 2.767, 8.36], [6.948, 1.518, 7.915], [6.448, 1.859, 0.827], [4.685, 0.064, 11.609], [13.654, 9.686, 5.093], [11.469, 12.206, 4.061], [6.756, 5.754, 0.144], [3.165, 7.176, 1.761], [9.5, 9.779, 5.61], [13.003, 9.968, 8.926], [5.607, 10.566, 6.099], [1.206, 14.242, 13.257], [3.135, 3.432, 12.892], [7.051, 11.483, 11.816], [13.649, 4.841, 5.609], [8.586, 11.26, 8.642], [13.586, 13.962, 1.418], [5.805, 13.285, 0.414], [6.635, 7.379, 3.794], [12.362, 3.74, 2.055], [9.957, 3.14, 9.995], [3.819, 7.134, 6.882], [10.925, 6.888, 4.222], [3.396, 11.148, 13.046], [9.796, 3.259, 13.931], [0.549, 7.011, 7.497], [10.082, 3.353, 6.028], [7.452, 7.49, 7.774], [8.648, 14.223, 10.838], [13.846, 11.087, 12.711], [9.027, 6.424, 11.689], [4.4, 3.918, 9.042], [1.08, 13.221, 4.147], [1.262, 5.325, 10.502], [4.904, 0.276, 4.098], [14.035, 13.534, 7.516], [1.976, 12.455, 9.669], [6.108, 4.298, 6.065], [10.23, 10.19, 11.207], [12.067, 14.427, 14.183], [8.12, 13.24, 5.44], [10.581, 0.274, 7.539], [8.759, 3.915, 3.047], [4.574, 10.803, 2.899], [6.871, 3.17, 11.784], [1.792, 1.807, 5.815], [6.356, 9.063, 0.341]]}}, "structure_relaxed_by_dft": {"cubic_cell_side_angstrom": 14.568, "positions_angstrom": {"As": [[2.326, 8.109, 0.796], [6.73, 3.955, 8.54], [10.201, 12.138, 6.399], [12.879, 7.011, 6.487], [2.179, 6.464, 11.959], [7.154, 12.885, 9.88]], "Ge": [[9.311, 13.089, 3.379], [2.849, 10.438, 10.832], [11.353, 3.857, 7.974], [7.871, 4.763, 13.233], [6.259, 11.274, 1.544], [0.02, 0.087, 5.621], [6.643, 3.946, 1.881], [13.662, 0.564, 12.578], [14.101, 9.081, 2.481], [12.094, 14.513, 3.146], [6.249, 6.882, 6.258], [0.262, 9.589, 8.683], [2.53, 0.197, 3.889], [10.233, 4.56, 1.388], [5.1, 12.471, 12.77], [12.092, 9.608, 11.124], [12.7, 0.566, 8.679], [10.199, 7.482, 13.413], [1.286, 3.117, 11.354], [4.674, 4.294, 11.356], [4.715, 1.615, 2.406], [2.26, 14.091, 11.167], [5.351, 8.596, 2.76], [9.222, 5.56, 5.358], [4.188, 9.629, 7.37], [1.464, 8.529, 5.271], [13.918, 9.16, 13.896], [7.919, 9.851, 7.225], [12.863, 5.831, 3.299], [9.092, 1.325, 9.132]], "Se": [[4.562, 6.663, 11.581], [9.642, 9.767, 13.618], [0.191, 6.837, 1.853], [1.24, 8.63, 11.012], [8.598, 11.326, 2.015], [2.301, 10.668, 6.468], [12.864, 1.457, 4.774], [13.834, 2.923, 12.558], [12.383, 7.461, 12.334], [1.612, 1.337, 9.781], [4.81, 9.835, 9.682], [1.51, 10.176, 1.665], [4.739, 3.838, 3.242], [11.71, 6.103, 8.485], [10.23, 6.919, 1.141], [12.324, 9.8, 1.144], [9.943, 0.592, 2.389], [2.464, 1.224, 1.75], [12.388, 14.166, 10.817], [13.5, 2.732, 8.202], [7.04, 1.621, 7.97], [6.582, 1.74, 0.95], [4.599, 14.435, 11.545], [13.761, 9.549, 4.757], [11.516, 12.267, 3.958], [6.356, 5.647, 0.274], [3.538, 7.14, 2.639], [9.737, 9.853, 5.709], [12.318, 9.456, 8.799], [5.975, 10.789, 6.308], [1.135, 14.102, 13.247], [3.075, 3.374, 12.9], [7.117, 11.568, 11.918], [13.876, 5.113, 5.415], [8.943, 11.467, 8.727], [13.605, 14.007, 1.376], [5.423, 13.201, 0.425], [7.107, 7.611, 4.127], [12.255, 3.693, 2.112], [10.08, 3.285, 9.957], [4.008, 7.316, 6.819], [10.91, 6.972, 4.245], [3.376, 10.878, 13.081], [9.567, 3.308, 14.058], [0.612, 7.444, 7.503], [10.248, 3.373, 5.975], [7.669, 7.656, 8.068], [8.679, 14.385, 10.945], [13.39, 11.079, 12.339], [8.704, 6.476, 11.845], [4.37, 3.836, 9.052], [0.855, 13.065, 4.025], [1.217, 5.148, 10.128], [4.89, 14.438, 4.034], [13.973, 13.446, 7.541], [1.721, 12.243, 9.757], [6.246, 4.488, 6.22], [9.749, 9.979, 11.287], [12.051, 14.517, 14.192], [8.257, 13.315, 5.493], [10.596, 0.33, 7.584], [8.669, 4.004, 3.176], [4.698, 10.853, 3.25], [6.752, 3.229, 11.809], [1.947, 1.452, 5.82], [6.366, 9.088, 0.626]]}}, "run_times": ["melt and quench on a learned NEP in LAMMPS, and an anneal on PET-MAD-S 1.6, 6 runs (98 to 102 atoms): 719 to 1,401 s each on 4 vCPUs (AMD EPYC, Intel Xeon).", "r²SCAN+rVV10 relaxation in VASP, 6 runs (98 to 102 atoms): 977 to 2,250 s each on 16 vCPUs (AMD EPYC, Intel Xeon).", "r²SCAN response to a field in VASP, 4 runs (98 to 102 atoms): 1,340 to 2,657 s each on 16 vCPUs (AMD EPYC, Intel Xeon).", "r²SCAN+rVV10 force constants in VASP, 4 runs (98 to 102 atoms): 529 to 784 s each on 16 vCPUs (AMD EPYC, Intel Xeon).", "r²SCAN+rVV10 elastic constants in VASP, 6 runs (98 to 102 atoms): 782 to 1,178 s each on 16 vCPUs (AMD EPYC, Intel Xeon).", "HSE06 levels in VASP, 4 runs (98 to 102 atoms): 147 to 254 s each on 16 vCPUs (AMD EPYC, Intel Xeon).", "r²SCAN optical spectrum in VASP, 4 runs (98 to 102 atoms): 364 to 695 s each on 16 vCPUs (AMD EPYC, Intel Xeon)."]}